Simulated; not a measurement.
{"formula": "HfTiO4", "space_group": "P2/c", "property": "point defect", "of": {"defect": "Cl on O's site", "site": ["O", "4g", 0.2377, 0.0764, 0.5902]}, "method": {"name": "HSE06 supercell at one k-point, with the atoms held where r²SCAN left them after a search in PBEsol, and corrected for its size", "program": "VASP 6.6.1, with our DFT code for the band gap and the permittivities, and pydefect 0.10.1 for the correction", "known_error": "Twenty donors' levels were 0.13 eV from measured ones on average, but the eight deeper than 0.1 eV were 0.3 off and the worst 1.2."}, "notes": ["Charges from +1 to −1 were calculated, in a supercell of 96 atoms whose images lie 10.3 Å apart. There, at one mean-value k-point, away from Γ, VASP relaxed eleven defect structures with PBEsol, and then, with r²SCAN, the best at each charge that the defect held. A relaxation stops, often at its first step in the second functional, once it is predicted to gain under 4 meV more in the first or 8 meV in the second, and that gain is counted. One that runs out of steps may have up to 50 meV left. The size correction (after Kumagai and Oba) uses a static permittivity of 19 to 44 by axis. Of two sites it is on the one that is lowest at a charge of +1, by 0.27 eV in PBEsol. Its other charges were started only there, and on another site its levels may differ.", "Only the nearest neighbours are listed, so longer bonds may be left out.", "In such a compound of Ti, HSE06's gap may be too wide as well as too narrow, and the levels' depths err with it.", "The remaining notes are on the crystal's structure and ground state.", "In a wide-gap oxide of Ti, V, Nb, Ta, Mo or W, the gap in r²SCAN is typically 0 to 15% below the measured edge of absorption, by our tests."], "caution": "Some of these results are doubtful; see the notes after them.", "values": {"host_band_gap_eV": 4.83, "stable_charges": null, "transition_levels": [{"charges": "+1/0", "above_valence_band_eV": null, "below_conduction_band_eV": null}]}, "structure": {"cell": {"a": 4.884, "b": 5.163, "c": 5.021, "beta": 97}, "sites": [["Hf", "2e", 0, 0.2369, 0.25], ["Ti", "2f", 0.5, 0.6971, 0.25], ["O", "4g", 0.2377, 0.0764, 0.5902], ["O", "4g", 0.2544, 0.4355, 0.9944]], "relaxed_in": "r²SCAN", "starting_structure": "a calculated one from the Alexandria database"}, "ground_state": {"method": "r²SCAN", "program": "our DFT code", "energy_above_hull_meV_per_atom": 17, "magnetic_order": "none"}, "notes_on_the_results": {"notes": ["VASP then ran HSE06 on two of the defect's structures and on the perfect cell, with the atoms held. Those are the states that were stable in r²SCAN or might become so, and the hybrid hasn't tested any other charge. The valence-band top is the perfect cell's highest level, moved by r²SCAN's step from its k-point to the true top, and the gap of 4.8 eV is HSE06's by our DFT code. These values leave out spin–orbit coupling, which hardly changes the ground state's gap.", "The study in r²SCAN has these doubts. An electron traps itself beside it by 0.67 eV, and in the perfect crystal by 0.55 eV, so the defect hardly binds it, and the energy and levels at a charge of 0 aren't counted. The hybrid ran only on its structures, so a level beside a charge of 0 isn't settled here either.", "As the Fermi level rises through the gap, the defect's charge seems to go from +1 to 0. (+1/0) isn't settled, and came out 4.03 eV above the valence-band top and 0.80 eV below the conduction-band bottom. No negative state was found to be stable in the gap (but no starting structure put a second electron into the first one's distortion).", "Counting from the valence-band top, the study from r²SCAN's energies, in the same gap, has (+1/0) at 4.16 eV. That study's energy at a charge of 0 isn't plain r²SCAN's, whose self-interaction tends to spread a carrier. The trapped electron's energy is taken from its orbital, as calculated in the same structure without that carrier. Not all of that study's levels are settled.", "At a charge of +1, it has 1 Ti at 2.26 Å, 2 Hf at 2.49 Å and 7 O at 2.64 to 2.76 Å, where O had 1 Ti at 1.84 Å, 2 Hf at 2.11 to 2.20 Å and 7 O at 2.51 to 2.93 Å, and lies 0.3 Å off the site. At a charge of 0, with one unpaired electron and 86% of the atoms' spin on one Ti, it has 2 Ti at 2.25 to 2.70 Å, 2 Hf at 2.49 Å and 5 O at 2.61 to 2.72 Å, where O had 1 Ti at 1.84 Å, 2 Hf at 2.11 to 2.20 Å and 4 O at 2.51 to 2.69 Å, and lies 0.3 Å off the site.", "With self-interaction taken out, the study in r²SCAN traps an electron 0.67 eV from the conduction-band bottom, at a charge of 0. Methods can differ by half an eV or more on such a carrier, even on one structure.", "At a charge of −1 the extra electrons spread widely from each of the search's usual starting structures that settled in PBEsol, whose conduction band lies too low. So four distorted starting structures were relaxed again at a k-point where that band lies 0.10 eV higher. None gave a settled structure with those electrons localised in the gap. A DX centre isn't ruled out."]}, "run_times": {"this_property": ["Our DFT code, r²SCAN single point (12 atoms, 90 k-points): 10 s on 4 vCPUs (AMD EPYC).", "Our DFT code, HSE06 single point with band energies (12 atoms, 40 k-points, bands at 5 k-points): 46 s on 16 vCPUs (AMD EPYC).", "Our DFT code, r²SCAN single point with band energies (12 atoms, 160 k-points, bands at 4 k-points): 12 s on 4 vCPUs (AMD EPYC).", "Our DFT code, r²SCAN DFPT Γ-point phonons, permittivity and Born charges with their ground state (12 atoms, 90 k-points, further k-points of its own for the field's response): 23 s on 16 vCPUs (AMD EPYC).", "pydefect, finite-size charge corrections, 14 runs: 2 to 4 s each on 4 vCPUs, summing to 37 s.", "Its runs, timed or not, include those on the perfect crystal, and the semilocal search for the defect's structures."]}}